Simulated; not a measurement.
{"formula": "Rb2AgPBr6", "space_group": "Fm-3m", "property": "spin–orbit splittings at the band edges", "method": {"name": "r²SCAN with spin–orbit coupling", "program": "dft", "known_error": "In our tests on 11 semiconductors with no atom heavier than tellurium, r²SCAN's split-off energies were typically 5% under the measured ones (in Carrier and Wei, arXiv:cond-mat/0403409), while its gaps are usually too narrow, and its spin splittings have had only one test against measurement (Sakano et al., arXiv:1205.3005)."}, "notes": ["The bands, and so the gap, were made self-consistent with spin–orbit coupling, with no atom moved.", "The crystal has an inversion, which with time reversal keeps every level twofold, so no band's spins are split.", "The remaining notes are on the crystal's structure and ground state.", "r²SCAN+rVV10 puts Cu's and Ag's filled d levels too high, so such a compound's gap is typically 1 to 2 eV too narrow, and can close."], "structure": {"cell": {"a": 10.639}, "sites": [["Rb", "8c", 0.25, 0.25, 0.25], ["Ag", "4a", 0, 0, 0], ["P", "4b", 0.5, 0.5, 0.5], ["Br", "24e", 0.2587, 0, 0]], "relaxed_in": "r²SCAN+rVV10", "starting_structure": "a calculated one from the Alexandria database"}, "values": {"r²SCAN_gap_without_the_coupling_eV": 0.53, "r²SCAN_gap_with_the_coupling_eV": 0.52, "valence_top_at": "X", "conduction_bottom_at": "L", "valence_spin_splitting_meV": 0, "valence_spin_splitting_coefficient_α_eV_Å": 0, "conduction_spin_splitting_meV": 0, "conduction_spin_splitting_coefficient_α_eV_Å": 0}, "ground_state": {"method": "r²SCAN+rVV10", "program": "dft", "energy_above_hull_meV_per_atom": 23, "magnetic_order": "none"}, "notes_on_the_results": {"notes": ["Without the coupling, neither edge is a threefold level that lies clear of the other bands, so no split-off energy is given."]}, "run_times": {"this_property": ["r²SCAN single point, 2 runs (10 atoms): 6 s (3×3×3 k-mesh) and 7 s (5×5×5 k-mesh) on 4 vCPUs (Intel Xeon).", "r²SCAN single point with band energies, 5 runs (10 atoms, 4×4×4 k-mesh): from 9 s (bands at 9 k-points) to 20 s (bands at 34 k-points) on 4 vCPUs (Intel Xeon), summing to 63 s.", "r²SCAN+SOC single point with band energies (10 atoms, 4×4×4 k-mesh, with a search for the band edges over many further k-points): 14 s on 16 vCPUs (Intel Xeon).", "Together these used 8.8 vCPU-minutes."]}}